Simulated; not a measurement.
{"formula": "C3H5N3O2", "space_group": "Pna2_1", "property": "relaxed structure and formation energy", "method": {"name": "r²SCAN+rVV10", "program": "dft", "known_error": "On molecular and organic crystals with hydrogen in our tests, none with a Hubbard U, it put 14 formation energies 0.1 eV per atom below their measured enthalpies, and made volumes 5% too small, on average. Its competing phases and elements may have used any of our builds. Put on one zero, their energies agreed within 0.13 meV per atom in nine of ten, but about one magnetic run in fifty ended in another state."}, "notes": ["The hull is built from a list of measured and predicted phases of these elements, in the same method. Most of those were relaxed by a learned potential and then loosely by DFT, which in a few left the potential's cell as it was.", "The formation energy leaves out zero-point energy, which matters with so much hydrogen, and in our tests those of compounds rich in N–H bonds lay 0.06 to 0.19 eV per atom below their measured enthalpies.", "The cohesive energy is relative to free atoms, and not to free molecules.", "An organic compound can lie far above the hull and still keep, since its bonds change only over high barriers.", "The groups are judged by their atoms' distances, and leave out bonds to metals.", "A label such as C1 counts that element's sites, in the structure's order.", "The formation energy is relative to graphite, H₂ molecules, O₂ molecules and N₂ molecules.", "In a crystal of molecules, the gap in r²SCAN+rVV10 was typically 35 to 45% narrower than by G₀W₀ in our tests."], "structure": {"cell": {"a": 18.895, "b": 6.703, "c": 3.646}, "sites": [["C", "4a", 0.096, 0.0594, 0], ["C", "4a", 0.1193, 0.583, 0.4339], ["C", "4a", 0.1859, 0.8998, 0.2848], ["H", "4a", 0.0204, 0.854, 0.2058], ["H", "4a", 0.074, 0.5726, 0.6179], ["H", "4a", 0.1117, 0.4813, 0.2036], ["H", "4a", 0.1673, 0.5423, 0.5817], ["H", "4a", 0.2009, 0.1805, 1.0248], ["O", "4a", 0.0616, 0.189, 0.8361], ["O", "4a", 0.2455, 0.866, 0.4082], ["N", "4a", 0.0722, 0.8778, 0.1142], ["N", "4a", 0.127, 0.7859, 0.3084], ["N", "4a", 0.1658, 0.069, 0.0966]], "relaxed_in": "r²SCAN+rVV10", "before_relaxation": {"source": "a measured one from the Crystallography Open Database", "space_group": "Pna2_1", "cell": {"a": 19.132, "b": 6.717, "c": 3.891}, "sites": [["C", "4a", 0.0966, 0.0436, 0], ["C", "4a", 0.1199, 0.5704, 0.412], ["C", "4a", 0.1853, 0.8805, 0.261], ["H", "4a", 0.03, 0.848, 0.211], ["H", "4a", 0.08, 0.5545, 0.5548], ["H", "4a", 0.1151, 0.4891, 0.2135], ["H", "4a", 0.1606, 0.5323, 0.5347], ["H", "4a", 0.197, 0.141, 0.998], ["O", "4a", 0.0634, 0.1721, 0.8467], ["O", "4a", 0.2443, 0.8398, 0.364], ["N", "4a", 0.0721, 0.8673, 0.121], ["N", "4a", 0.1258, 0.776, 0.309], ["N", "4a", 0.1663, 0.0469, 0.078]]}}, "values": {"formation_energy_eV_per_atom": -0.417, "energy_above_hull_meV_per_atom": 161, "cohesive_energy_eV_per_atom": 4.64, "band_gap_eV": 4.82, "gap_is_direct": false, "least_direct_gap_eV": 5.01, "density_g_per_cm3": 1.66, "volume_Å3_per_atom": 8.88, "magnetic_order": "none", "covalent_groups_of_non_metals_per_formula_unit": {"C3H5N3O2": 1}, "dimensions_of_bonding": 0, "is_polar": true, "nearest_neighbours_Å": {"H–N": 1.03, "C–H": 1.09, "C–O": 1.23, "C–N": 1.35}, "neighbours": {"C1 and C3": "1 O at 1.23 to 1.24 Å and 2 N at 1.35 to 1.38 Å", "C2": "3 H at 1.09 Å and 1 N at 1.44 Å", "H1 and H5": "1 N at 1.03 to 1.05 Å, facing 1 O at 1.65 to 1.66 Å (N–H···O 178°)", "H2, H3 and H4": "1 C at 1.09 Å", "O1 and O2": "1 C at 1.23 to 1.24 Å", "N1": "1 H at 1.05 Å, 1 C at 1.36 Å and 1 N at 1.40 Å (C–N–N 108°)", "N2": "2 C at 1.35 and 1.44 Å and 1 N at 1.40 Å", "N3": "1 H at 1.03 Å and 2 C at 1.37 and 1.38 Å (C–N–C 111°)"}, "lowest_mixture_of_other_formulas": [{"formula": "NH4CH2O2N", "space_group": "Ibam", "share_of_atoms": 0.529, "formation_energy_eV_per_atom": -0.731, "structure_is_from": "the Materials Project"}, {"formula": "NH4HCO3", "space_group": "Pccn", "share_of_atoms": 0.192, "formation_energy_eV_per_atom": -0.965, "structure_is_from": "the Materials Project"}, {"formula": "C", "share_of_atoms": 0.164}, {"formula": "N2", "space_group": "P4_2/mnm", "share_of_atoms": 0.115, "formation_energy_eV_per_atom": -0.047, "structure_is_from": "the Materials Project"}], "energy_above_that_mixture_meV_per_atom": 161}, "measured": ["Measured at 296 K: a = 19.132 Å, b = 6.717 Å and c = 3.891 Å (Meyers et al., Acta Crystallographica C, 1994; COD 2010271). The relaxed volume is 7.7% smaller. In the measured cell, the relaxed fractional coordinates put every atom but H within 0.22 Å of its measured place, and every H within 0.29 Å. A measured place of H is often rough, above all where it was found with X-rays, which hardly see H and put it too near the atom that it is bonded to.", "Measured: volume 9.62 Å³/atom (296 K, diffraction)."], "notes_on_the_results": {"notes": ["DFT reaches this structure both by itself and after a learned potential has taken the relaxation's first steps. No distortion of lower symmetry was looked for, except any that an order of spins or orbitals brings, so the crystal may be unstable against one.", "Its volume ends 8% smaller and its cell's c ends 6% shorter than in the measured structure from which it began. The calculation leaves out thermal and zero-point expansion.", "The strongest bonds, judged by their lengths, form separate C₃H₅O₂N₃ groups, and the shortest contact between those is H–O at 1.65 Å. Between atoms other than H it is O–N at 2.69 Å.", "Another structure of this formula, a measured one (COD 4508921) in space group P-1, made of separate C₃H₃O₄ and C₃H₇N₆ groups, lies 101 meV per atom below the crystal. That structure has a formation energy of −0.518 eV per atom and 8.5 Å³ per atom, and is listed with 52 atoms in its primitive cell. On its own mesh of k-points, that structure's gap is 4.7 eV in r²SCAN+rVV10.", "The relaxed crystal is itself among the listed phases, and the Materials Project or the COD lists a sample in its space group.", "No moments survive from a start with parallel spins.", "The band gap is indirect, from the zone-boundary point k = (0.5, 0.5, 0.5) to Γ. The least direct gap lies at a point near k = (0.43, 0.5, 0.47). Here k is in the reciprocal axes of the conventional cell."]}, "run_times": {"relaxation_and_ground_state": ["The learned potential PET-MAD, first guess at the structure, which DFT may not use (52 atoms): 14 s on 4 vCPUs (Intel Xeon).", "r²SCAN+rVV10 single point, 2 runs (52 atoms, 18 k-points, spin-polarised): 24 to 25 s each on 16 vCPUs (Intel Xeon).", "r²SCAN+rVV10 relaxation, 5 runs (52 atoms): from 16 s (20 k-points, 2 steps) to 43 s (15 k-points, 10 steps) on 16 vCPUs (Intel Xeon), summing to 2.5 min.", "r²SCAN+rVV10 single point with band energies, 3 runs (52 atoms, 20 k-points): from 13 s (bands at 20 k-points) to 36 s (bands at 26 k-points) on 16 vCPUs (Intel Xeon), summing to 81 s.", "Together these used 76 vCPU-minutes."]}}